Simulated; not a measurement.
{"formula": "ZnGa3Sn", "space_group": "P2_1/m", "property": "optical response and colour of a metal", "method": {"name": "r²SCAN", "program": "dft", "known_error": "In our tests on 21 metals, its reflectance near 633 nm missed the measured one by 4 percentage points in the median, but by 19 to 28 in copper, TiN and AuAl₂, and in an earlier test by 38 in VN."}, "notes": ["The spectrum is that of independent particles, without local fields or spin–orbit coupling. The free electrons' damping isn't calculated, but taken as 0.1 eV. The transitions between bands are smeared by 0.1 eV, and their lifetimes, which would smooth peaks and dips, are left out.", "A reflectance is a flat surface's at normal incidence, and the colour is that of its mirror reflection in daylight. They and ε are means over polarisations. The film is free-standing and has that mean ε, and the sunlight is AM1.5G. The sphere is far smaller than the wavelength, and a value for a range is a mean over photon energy.", "The lowest plasmon is taken as the first energy at which ε₁ rises through zero with an ε₂ under 2, or under 5 if that zero is sharp. The strongest peak of energy loss can lie far higher. Over 8 eV ε₁ often grazes zero, so the plasmon can be many eV wide, and another zero could have counted. Its energy hasn't been tested against measurement.", "The remaining notes are on the crystal's structure and ground state.", "r²SCAN puts grey tin, the reference for Sn, about 0.1 eV per atom too far below white tin, the metal (against the real difference in Mehl et al., arXiv:2010.07168). So a metal's formation energy can be about 0.1 eV too high for each Sn atom, as our fit to measured intermetallics also finds, with a wide scatter. That changes its energy above the hull only where elemental Sn is a competing phase."], "caution": "The crystal's structure or ground state is in some doubt; see the notes after the results.", "structure": {"cell": {"a": 6.653, "b": 5.373, "c": 6.428, "beta": 119.72}, "sites": [["Zn", "2a", 0, 0, 0], ["Ga", "2e", 0.2455, 0.25, 0.4516], ["Ga", "2e", 0.2982, 0.25, 0.9072], ["Ga", "2e", 0.6839, 0.25, 0.6409], ["Sn", "2e", 0.7614, 0.25, 0.258]], "relaxed_in": "r²SCAN", "starting_structure": "a calculated one from the Alexandria database"}, "values": {"unscreened_plasma_energy_of_free_electrons_eV": 6.41, "least_unscreened_plasma_energy_over_polarisations_eV": 5.16, "polarisation_of_plasmon_and_onset": "in the direction in which the crystal conducts best", "lowest_plasmon_eV": 13.47, "interband_onset_eV": null, "reflectance_percent": {"450 nm": 80, "550 nm": 81, "633 nm": 82, "650 nm": 82}, "permittivity_at_633_nm": {"ε1": -36, "ε2": 31}, "interband_ε2": {"0.5 eV": 156, "0.75 eV": 111, "1 eV": 92, "1.25 eV": 67, "1.5 eV": 54, "2 eV": 28, "3 eV": 12, "5 eV": 3.1}, "plasmonic_quality_−ε1/ε2_at_633_nm": 1.2, "colour_CIELAB": {"L*": 92, "a*": 0, "b*": 1, "C*": 1}, "sunlight_absorbed_by_an_opaque_piece_percent": 18, "daylight_through_a_10_nm_film_percent": 11, "width_of_hyperbolic_range_eV": 0.0, "absorption_of_a_small_sphere_in_water_um2_per_um3": {"400 to 700 nm": 6.3, "700 to 1350 nm": 1.6}, "mean_interband_ε2_from_800_to_2500_nm": 91}, "ground_state": {"method": "r²SCAN", "program": "dft", "energy_above_hull_meV_per_atom": 103, "magnetic_order": "none"}, "notes_on_the_results": {"notes": ["The free electrons' plasma energy is 6.41 eV (8.1 along b, 5.5 at 52° from a and 5.2 at 22° from c). The plasmon is given for light polarised in the direction in which the crystal conducts best. With the transitions between bands, the lowest plasmon lies at 13.47 eV, where that polarisation's ε₁ rises through zero and ε₂, with the free electrons' part, is 0.21.", "For light polarised in the direction in which the crystal conducts best, the ε₂ of the transitions between bands is already over 1 at 0.3 eV, the lowest energy that is looked at, so no onset is given. A clear window, in which it stays under 1 just above the plasmon, is looked for only where the plasmon lies under 5 eV.", "At 633 nm, depending on the polarisation, the reflectance runs from 80 to 86%, a contrast of 6 points.", "The absorption of a small sphere of it in water has no strong, clear peak between 0.5 and 5 eV, but rises to 66 μm² per μm³ by 5 eV. The sphere's plasmon needs ε₁ near −3.5 and a small ε₂.", "The remaining notes are on the crystal's structure and ground state.", "The crystal's relaxation moved far from the starting structure."]}, "run_times": {"this_property": ["r²SCAN single point with independent-particle optics (10 atoms, 300 k-points, 150-point k-mesh for the optics, 125 bands, k·p interpolation between the k-points): 37 s on 16 vCPUs (AMD EPYC)."]}}